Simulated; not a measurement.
{"formula": "TaNb5C4", "space_group": "C2/m", "property": "optical response and colour of a metal", "method": {"name": "r²SCAN", "program": "dft", "known_error": "In our tests on 21 metals, its reflectance near 633 nm missed the measured one by 4 percentage points in the median, but by 19 to 28 in copper, TiN and AuAl₂, and in an earlier test by 38 in VN."}, "notes": ["The spectrum is that of independent particles, without local fields or spin–orbit coupling. The free electrons' damping isn't calculated, but taken as 0.1 eV. The transitions between bands are smeared by 0.1 eV, and their lifetimes, which would smooth peaks and dips, are left out.", "A reflectance is a flat surface's at normal incidence, and the colour is that of its mirror reflection in daylight. They and ε are means over polarisations. The film is free-standing and has that mean ε, and the sunlight is AM1.5G. The sphere is far smaller than the wavelength, and a value for a range is a mean over photon energy.", "The lowest plasmon is taken as the first energy at which ε₁ rises through zero with an ε₂ under 2, or under 5 if that zero is sharp. The strongest peak of energy loss can lie far higher. Over 8 eV ε₁ often grazes zero, so the plasmon can be many eV wide, and another zero could have counted. Its energy hasn't been tested against measurement."], "structure": {"cell": {"a": 13.698, "b": 3.128, "c": 6.27, "beta": 103.81}, "sites": [["Ta", "2a", 0, 0, 0], ["Nb", "2c", 0, 0, 0.5], ["Nb", "4i", 0.3333, 0, 0.6725], ["Nb", "4i", 0.3338, 0, 0.155], ["C", "4i", 0.1662, 0, 0.0859], ["C", "4i", 0.4969, 0, 0.7483]], "relaxed_in": "r²SCAN", "starting_structure": "a calculated one from the Alexandria database"}, "values": {"unscreened_plasma_energy_of_free_electrons_eV": 3.25, "least_unscreened_plasma_energy_over_polarisations_eV": 2.42, "polarisation_of_plasmon_and_onset": "in the direction in which the crystal conducts best", "lowest_plasmon_eV": 22.76, "interband_onset_eV": null, "reflectance_percent": {"450 nm": 47, "550 nm": 51, "633 nm": 52, "650 nm": 53}, "permittivity_at_633_nm": {"ε1": 4.6, "ε2": 22}, "interband_ε2": {"0.5 eV": 55, "0.75 eV": 39, "1 eV": 31, "1.25 eV": 29, "1.5 eV": 28, "2 eV": 21, "3 eV": 17, "5 eV": 12}, "colour_CIELAB": {"L*": 77, "a*": 0, "b*": 4, "C*": 4}, "sunlight_absorbed_by_an_opaque_piece_percent": 45, "daylight_through_a_10_nm_film_percent": 22, "width_of_hyperbolic_range_eV": 0.0, "absorption_of_a_small_sphere_in_water_um2_per_um3": {"400 to 700 nm": 12, "700 to 1350 nm": 4.4}, "mean_interband_ε2_from_800_to_2500_nm": 35}, "ground_state": {"method": "r²SCAN", "program": "dft", "energy_above_hull_meV_per_atom": 54, "magnetic_order": "none"}, "notes_on_the_results": {"notes": ["The free electrons' plasma energy is 3.25 eV (3.7 along b, 3.4 along c and 2.4 perpendicular to the bc plane). The plasmon is given for light polarised in the direction in which the crystal conducts best. That polarisation's ε₁ first rises through zero at 1.07 eV, but with an ε₂ of 29 that is too damped to count as a plasmon. The lowest zero that is sharp, or has little loss, is the plasmon at 22.76 eV.", "For light polarised in the direction in which the crystal conducts best, the ε₂ of the transitions between bands is already over 1 at 0.3 eV, the lowest energy that is looked at, so no onset is given. A clear window, in which it stays under 1 just above the plasmon, is looked for only where the plasmon lies under 5 eV.", "At 633 nm, depending on the polarisation, the reflectance runs from 50 to 56%, a contrast of 6 points.", "The absorption of a small sphere of it in water has no strong, clear peak between 0.5 and 5 eV, but rises to 45 μm² per μm³ by 5 eV. The sphere's plasmon needs ε₁ near −3.5 and a small ε₂.", "From 0.38 eV to 1.06 eV, ε₁ is negative for one polarisation and positive for another, and that is the widest of several such stretches. But to count as hyperbolic it has to be larger in size than ε₂ in both, and no such range is 0.05 eV wide. Within that stretch it comes nearest at 0.76 eV, where ε is −16 + 48i along b and 11 + 33i at 27° from a."]}, "run_times": {"this_property": ["r²SCAN single point with independent-particle optics (10 atoms, 525 k-points, 72 empty bands): 10 min on 16 vCPUs (AMD EPYC)."]}}